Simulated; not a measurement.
{"formula": "LiCoPO4", "space_group": "C2/c", "property": "magnetic ordering temperature, exchange couplings and magnons", "method": {"name": "r²SCAN+U (U = 2.3 eV on Co) fit to collinear orders' energies, with a classical Monte Carlo", "program": "The DFT code and UppASD 6.0.2", "known_error": "On oxides and fluorides with a U it was mostly too low, and came within a quarter of the measured ordering temperature for 7 of 9 in our first test but only 1 of 11 in a second, where it gave 0.1 to 2 times the measured one, and it was far too high for a ferromagnetic iodide."}, "notes": ["These values belong to the calculated collinear order, which may well not be the real one, and another order would have others.", "The couplings are from the energies of collinear orders, with the relaxed crystal held. 15 runs were made, in cells of up to 56 atoms. The k-meshes have 24 to 36 points.", "The model leaves out anisotropy, which can hold a collinear order against a small gain.", "The Curie–Weiss temperature is much rougher than an ordering temperature, and can have the wrong sign where couplings compete.", "A coupling's neighbours are the number of such pairs that an atom of its first site has, on average.", "With the same couplings, quantum spins S would have mean-field and Curie–Weiss temperatures (S + 1)/S times as large as these classical ones.", "With a U the couplings and magnons may still be too strong. Classical spins order too low, which can hide that in the temperature.", "The remaining notes are on the crystal's structure and ground state.", "In our tests on oxides, the gap in r²SCAN with a U missed measured ones by 0.5 eV on average, and was about as often too wide as too narrow.", "r²SCAN+U can choose the wrong magnetic order, or give one to a crystal that really has none.", "With a U, an order of the d orbitals can distort a crystal far more than it really does."], "caution": "Some of these results are doubtful; see the notes after them.", "structure": {"cell": {"a": 5.447, "b": 8.168, "c": 6.18, "beta": 90.32}, "sites": [["Li", "4e", 0, 0.3293, 0.25], ["Co", "4a", 0, 0, 0], ["P", "4e", 0, 0.6483, 0.25], ["O", "8f", 0, 0.2469, 0.5459], ["O", "8f", 0.228, 0.4681, 0.7507]], "relaxed_in": "r²SCAN+U (U = 2.3 eV on Co)", "starting_structure": "a calculated one from the Materials Cloud three-dimensional crystals database, as copied in the data set Massive Atomic Diversity"}, "values": {"neel_temperature_K": null, "mean_field_temperature_K": null, "curie_weiss_temperature_K": -18, "model_keeps_the_order": false, "magnon_bandwidth_meV": null, "mean_spins_with_what_they_induce_μB": {"Co": 3.0}, "chief_couplings": [{"pair": "Co–Co", "distance_Å": 3.09, "neighbours": 2, "spins": "parallel", "J_meV": 1.08}, {"pair": "Co–Co", "distance_Å": 4.91, "neighbours": 4, "spins": "opposed", "J_meV": 0.08}, {"pair": "Co–Co", "distance_Å": 5.45, "neighbours": 2, "spins": "parallel", "J_meV": -1.05}, {"pair": "Co–Co", "distance_Å": 5.79, "neighbours": 4, "spins": "opposed", "J_meV": -0.67}, {"pair": "Co–Co", "distance_Å": 5.81, "neighbours": 4, "spins": "opposed", "J_meV": -0.57}, {"pair": "Co–Co", "distance_Å": 6.18, "neighbours": 2, "spins": "parallel", "J_meV": -0.04}]}, "measured": ["Measured on LiCoPO4 (Pnma): Curie-Weiss temperature -90 K."], "ground_state": {"method": "r²SCAN+U", "program": "dft", "energy_above_hull_meV_per_atom": 0, "magnetic_order": "antiferromagnetic"}, "notes_on_the_results": {"notes": ["They are fitted to E = −Σ J e·e over pairs of unit vectors, so a positive J favours parallel spins. There are 7 couplings, out to 6.2 Å, which take in those of longer bonds. The fit misses the energies by 0.00 meV per spin, where those energies span 7.1 meV per spin.", "All of one atom's couplings add up to: Co +4.61 meV. In such a sum each counts as positive where it favours this order. In the model, parallel spins lie 4.6 meV per spin above this order, with the structure held.", "Cooled in UppASD, the model ends in a spiral or canted state, 0.42 meV per spin below this order. That gain is 15.4% of the cooled state's energy. In that state the Co–Co pairs at 5.45 Å that are parallel in this order have a mean cosine of −0.38, and the Co–Co pairs at 5.79 Å that are opposed in this order have a mean cosine of −0.56.", "In a classical Monte Carlo (UppASD) the cooled state orders at 13 K, against 21 K in mean field. Since that state isn't the collinear order that was calculated, neither of its temperatures is given as a value.", "The remaining notes are on the crystal's structure and ground state.", "The crystal's structure is within 0.1 Å of space group Cmcm.", "The crystal's relaxation began in space group Cmcm with 14 atoms in the primitive cell, and didn't keep that symmetry."]}, "run_times": {"this_property": ["r²SCAN+U single point, 15 runs (spin-polarised): from 8 s (28 atoms, 36 k-points) to 47 s (56 atoms, 24 k-points) on 16 vCPUs (AMD EPYC), summing to 6.9 min.", "UppASD, classical Heisenberg Monte Carlo temperature scan with the model's ground state (4 spins and 36 couplings per cell, supercells of some thousands of spins): 37 s on 16 vCPUs (AMD EPYC).", "Together these used 2.0 vCPU-hours."]}}